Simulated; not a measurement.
{"material": "Na on InP(110)", "family": "semiconductors under one contact", "design": {"semiconductor": "InP", "face": "(110)", "contact": "Na"}, "name": "Na on InP(110)", "semiconductor": "InP", "semiconductor_face": "(110)", "contact": "Na", "contact_structure": "bcc", "contact_space_group": "Im-3m", "spin": "none, so any magnetic order is left out", "terminating_element": null, "segregated_element": null, "method": "Periodic cells of alternating semiconductor and contact, each with two interfaces and its own orientation of the contact, which takes the strain. The learned potential PET-MAD chose each cell's endings and arrangement. Our DFT code then relaxed all but the semiconductor's middle in r²SCAN (PAW, 480 eV). A barrier joins r²SCAN's Fermi level to the bulk's HSE06 band edges through the electrostatic potential in that middle, with spin–orbit coupling in the valence edge. It and the interface energy are means of the cell's two interfaces. The interface energy is against the bulk semiconductor and the strained contact, whose strain energy is the learned potential's, at the chemical potentials given, which are in the middle of any range that is left free, and against the pure element for any added atoms. That with no reservoir has each cell at the potentials that favour it least, of those that the two crystals allow. A relaxation has settled once its forces are under 0.12 eV/Å and the next step promises under 0.03 eV, or once they are under 0.35 eV/Å and two steps have gained under 0.03 eV.", "check_against_measurements": {"summary": "The calculated electron barriers were compared with 84 published values, for cleanly laid metals and a few silicides on 16 semiconductors, and their difference between two semiconductors under one contact was 0.42 eV off (root mean square), or 0.38 eV without two partly finished cases. Diamond, SiC, GaN and ZnO were then set aside, as their barriers had been 0.6 to 1.2 eV off in separate checks of changing the contact, and on the other eleven it was 0.30 eV off, against 0.58 eV for predicting none, with barriers that were 0.16 eV too low on average, and nearly 0.4 eV on ZnS, ZnTe and CdTe. The difference between two contacts on one III–V crystal was worse than predicting none, and so was that between two nitrides or other such compounds on Si or Ge. On Ge, counting a later comparison, six of the seven contacts that were calculated under 0.35 eV measure 0.49 to 0.60. The ordered alloys, InAs, GaSb, AlSb, AlP, BP, BAs, BeTe, CdSe, the polar faces of CdS, compound contacts on any of these but Si and Ge, hole barriers, interface energies and the effect of changing the face are unchecked.", "properties": {"electron barrier": {"bar": "missed, with an error in a change of 0.42 eV, against a bar of 0.40 and 1.50 for predicting no change, once two partly finished cases are counted", "least_change_taken_as_resolved": "0.45 eV"}}, "failed": {"a barrier's change between two contacts on one III–V crystal": "an error in a change of 0.22 eV, against a bar of 0.40 and 0.17 for predicting no change", "a barrier's change between two nitrides or other such compounds on Si or Ge": "an error in a change of 0.36 eV, against a bar of 0.40 and 0.26 for predicting no change"}}, "notes": ["every interface is clean and at 0 K; the search lets the outer 3 to 4 Å of each crystal mix, which for a reactive metal can take up most or all of the contact, as that may be only 11 Å thick", "the search is short and can miss the lowest arrangement, and the barriers have no image lowering or band bending", "the k-mesh is shifted to leave out the zone's centre, so states at a band's very edge aren't sampled; a negative barrier means that the Fermi level lies in the band, and its size is rough", "VASP supplied the band edges' small steps from the k-mesh to the true extrema, and the spin–orbit shift"], "caution": "Some of these results are doubtful; see the notes after them.", "electron_barrier_eV": -0.04, "hole_barrier_eV": 1.38, "hse06_band_gap_eV": 1.34, "interface_energy_J_per_m2": -0.6, "interface_energy_with_no_reservoir_J_per_m2": -0.36, "values_are": "means over the cells", "cells_without_a_result": 0, "barrier_standard_error_eV": 0.1, "barrier_standard_error_is": "from the 0.14 eV by which such a contact's cells usually scatter", "chemical_potentials_against_the_elements_eV": {"In": -0.38, "P": -0.38, "Na": 0.0}, "cells": [{"contact_face": "(110)", "contact_strains_percent": [-1.1, -1.1], "area_angstrom2": 73.9, "formula": "In34Na31P38", "electron_barrier_eV": -0.01, "hole_barrier_eV": 1.35, "interface_energy_J_per_m2": -0.68, "k_mesh": [4, 4, 1], "largest_force_eV_per_angstrom": 0.034, "relaxation_settled": true, "thickest_mixed_layer_angstrom": 4.6, "contact_atoms": 31, "contact_atoms_over_3.6_angstrom_from_the_semiconductors": 5, "structure_from_the_learned_potential": {"lattice_angstrom": [[4.174, 5.904, 0.0], [-8.349, 5.904, 0.0], [-4.628, 1.171, 36.302]], "species": ["P", "P", "Na", "Na", "Na", "P", "Na", "Na", "In", "Na", "In", "P", "P", "P", "In", "In", "P", "P", "In", "In", "In", "P", "In", "In", "In", "P", "P", "P", "In", "In", "In", "P", "P", "P", "In", "In", "In", "P", "P", "P", "In", "In", "In", "P", "P", "P", "In", "In", "In", "P", "P", "P", "In", "In", "In", "P", "P", "P", "P", "In", "In", "In", "P", "P", "In", "P", "In", "In", "P", "P", "Na", "Na", "P", "Na", "P", "In", "Na", "P", "Na", "Na", "In", "Na", "In", "P", "P", "Na", "Na", "Na", "Na", "Na", "Na", "Na", "Na", "Na", "Na", "Na", "Na", "Na", "Na", "Na", "Na", "Na", "Na"], "cartesian_positions_angstrom": [[2.222, 6.163, -13.362], [-2.151, 8.039, -12.086], [0.666, 4.125, -12.225], [-4.608, 9.667, -12.256], [-5.835, 4.904, -11.755], [-6.55, 7.611, -11.7], [0.394, 7.184, -11.045], [-2.159, 5.414, -11.174], [-0.639, 0.909, -11.14], [-4.293, 7.088, -10.176], [-2.039, 8.944, -9.488], [-4.038, 4.353, -9.466], [-0.026, 4.692, -9.478], [-4.216, 10.483, -9.534], [1.946, 3.116, -9.391], [-1.828, 2.867, -9.326], [-2.126, 7.42, -7.39], [-6.229, 7.392, -7.38], [-4.154, 5.816, -7.311], [-4.149, 11.795, -7.304], [-0.009, 5.955, -7.271], [2.12, 7.368, -7.23], [-2.087, 8.855, -5.218], [-6.262, 8.855, -5.218], [-2.087, 2.952, -5.218], [-4.174, 4.428, -5.218], [-4.174, 10.331, -5.218], [0.0, 4.428, -5.218], [-4.174, 5.904, -3.131], [-4.174, 11.807, -3.131], [0.0, 5.904, -3.131], [-2.087, 7.38, -3.131], [-6.262, 7.38, -3.131], [2.087, 7.38, -3.131], [-2.087, 8.855, -1.044], [-6.262, 8.855, -1.044], [-2.087, 2.952, -1.044], [-4.174, 4.428, -1.044], [-4.174, 10.331, -1.044], [0.0, 4.428, -1.044], [-4.174, 5.904, 1.044], [-8.349, 5.904, 1.044], [0.0, 5.904, 1.044], [-2.087, 7.38, 1.044], [-6.262, 7.38, 1.044], [2.087, 7.38, 1.044], [-2.087, 8.855, 3.131], [-6.262, 8.855, 3.131], [-2.087, 2.952, 3.131], [-4.174, 4.428, 3.131], [-4.174, 10.331, 3.131], [0.0, 4.428, 3.131], [-4.174, 5.904, 5.218], [-8.349, 5.904, 5.218], [0.0, 5.904, 5.218], [-2.087, 7.38, 5.218], [-6.262, 7.38, 5.218], [2.087, 7.38, 5.218], [-4.178, 4.408, 7.283], [-2.124, 8.862, 7.237], [-6.252, 8.814, 7.295], [-2.077, 2.951, 7.322], [0.021, 4.443, 7.353], [-4.208, 10.401, 7.399], [-4.034, 5.982, 9.257], [-2.095, 7.531, 9.403], [-0.064, 0.298, 9.407], [-0.104, 5.99, 9.406], [-6.186, 7.399, 9.452], [-2.182, 1.685, 9.558], [-2.1, 10.151, 10.058], [2.121, 4.075, 10.269], [-4.001, 4.916, 11.646], [-4.115, 7.88, 11.803], [-0.08, 4.854, 11.745], [-2.028, 3.19, 11.905], [-0.667, 7.995, 11.854], [-4.115, 10.8, 11.827], [0.806, 1.874, 12.068], [2.039, 6.192, 12.835], [-6.082, 5.096, 13.161], [-2.097, 5.993, 13.449], [-4.756, 9.582, 14.481], [-2.185, 8.667, 14.436], [-6.238, 7.291, 14.629], [-0.745, 7.176, 16.631], [-3.529, 3.351, 14.738], [-6.554, 4.794, 16.403], [3.552, 6.817, 15.713], [-3.929, 7.031, 16.272], [0.384, 3.85, 14.455], [-2.995, 8.364, 19.696], [-4.477, 4.718, 19.184], [-7.599, 6.478, 19.533], [-2.692, 1.174, 19.1], [-5.99, 9.55, 17.594], [-1.263, 3.997, 17.817], [-7.242, 4.213, 22.634], [-5.263, 7.489, 22.168], [-0.561, 2.181, 22.5], [-4.078, 2.437, 22.074], [1.866, 4.518, 21.37], [-1.682, 5.56, 20.864]]}, "structure_relaxed_in_r2scan": {"lattice_angstrom": [[4.174, 5.904, 0.0], [-8.349, 5.904, 0.0], [-4.669, 1.214, 36.333]], "species": ["P", "P", "Na", "Na", "Na", "P", "Na", "Na", "In", "Na", "In", "P", "P", "P", "In", "In", "P", "P", "In", "In", "In", "P", "In", "In", "In", "P", "P", "P", "In", "In", "In", "P", "P", "P", "In", "In", "In", "P", "P", "P", "In", "In", "In", "P", "P", "P", "In", "In", "In", "P", "P", "P", "In", "In", "In", "P", "P", "P", "P", "In", "In", "In", "P", "P", "In", "P", "In", "In", "P", "P", "Na", "Na", "P", "Na", "P", "In", "Na", "P", "Na", "Na", "In", "Na", "In", "P", "P", "Na", "Na", "Na", "Na", "Na", "Na", "Na", "Na", "Na", "Na", "Na", "Na", "Na", "Na", "Na", "Na", "Na", "Na"], "cartesian_positions_angstrom": [[2.264, 6.136, -13.329], [-2.182, 8.034, -12.033], [0.656, 4.092, -12.3], [-4.6, 9.666, -12.274], [-5.744, 4.889, -11.855], [-6.548, 7.595, -11.659], [0.391, 7.196, -11.149], [-2.186, 5.329, -11.335], [-0.637, 0.92, -11.138], [-4.284, 7.084, -10.164], [-2.05, 8.97, -9.515], [-4.032, 4.361, -9.465], [-0.05, 4.699, -9.507], [-4.239, 10.494, -9.522], [1.928, 3.127, -9.398], [-1.844, 2.86, -9.3], [-2.134, 7.44, -7.388], [-6.238, 7.4, -7.371], [-4.15, 5.821, -7.318], [-4.154, 11.793, -7.314], [-0.032, 5.95, -7.299], [2.108, 7.353, -7.205], [-2.087, 8.855, -5.218], [-6.262, 8.855, -5.218], [-2.087, 2.952, -5.218], [-4.174, 4.428, -5.218], [-4.174, 10.331, -5.218], [0.0, 4.428, -5.218], [-4.174, 5.904, -3.131], [-4.174, 11.807, -3.131], [0.0, 5.904, -3.131], [-2.087, 7.38, -3.131], [-6.262, 7.38, -3.131], [2.087, 7.38, -3.131], [-2.087, 8.855, -1.044], [-6.262, 8.855, -1.044], [-2.087, 2.952, -1.044], [-4.174, 4.428, -1.044], [-4.174, 10.331, -1.044], [0.0, 4.428, -1.044], [-4.174, 5.904, 1.044], [-8.349, 5.904, 1.044], [0.0, 5.904, 1.044], [-2.087, 7.38, 1.044], [-6.262, 7.38, 1.044], [2.087, 7.38, 1.044], [-2.087, 8.855, 3.131], [-6.262, 8.855, 3.131], [-2.087, 2.952, 3.131], [-4.174, 4.428, 3.131], [-4.174, 10.331, 3.131], [0.0, 4.428, 3.131], [-4.174, 5.904, 5.218], [-8.349, 5.904, 5.218], [0.0, 5.904, 5.218], [-2.087, 7.38, 5.218], [-6.262, 7.38, 5.218], [2.087, 7.38, 5.218], [-4.172, 4.422, 7.287], [-2.112, 8.858, 7.245], [-6.236, 8.823, 7.297], [-2.072, 2.955, 7.327], [0.028, 4.445, 7.345], [-4.19, 10.406, 7.384], [-4.028, 5.99, 9.288], [-2.08, 7.532, 9.413], [-0.049, 0.304, 9.405], [-0.098, 5.977, 9.424], [-6.172, 7.424, 9.443], [-2.179, 1.68, 9.529], [-2.092, 10.146, 10.054], [2.125, 4.087, 10.289], [-4.007, 4.926, 11.671], [-4.071, 7.906, 11.851], [-0.075, 4.85, 11.775], [-2.031, 3.172, 11.888], [-0.673, 7.977, 11.876], [-4.113, 10.819, 11.781], [0.818, 1.862, 12.08], [2.078, 6.161, 12.945], [-6.113, 5.067, 13.171], [-2.098, 5.946, 13.526], [-4.768, 9.525, 14.575], [-2.19, 8.631, 14.412], [-6.289, 7.253, 14.644], [-0.855, 7.278, 16.805], [-3.513, 3.267, 14.815], [-6.505, 4.709, 16.468], [3.588, 6.778, 15.957], [-3.978, 6.954, 16.303], [0.334, 3.772, 14.54], [-3.054, 8.398, 19.534], [-4.475, 4.726, 19.222], [-7.62, 6.491, 19.521], [-2.698, 1.2, 19.111], [-6.04, 9.56, 17.834], [-1.299, 4.005, 17.887], [-7.193, 4.203, 22.388], [-5.237, 7.475, 22.051], [-0.514, 2.226, 22.425], [-4.067, 2.456, 22.08], [1.888, 4.534, 21.402], [-1.633, 5.649, 20.84]]}}, {"contact_face": "(110)", "contact_strains_percent": [-1.1, -1.1], "area_angstrom2": 49.3, "formula": "In21Na20P26", "electron_barrier_eV": -0.07, "hole_barrier_eV": 1.4, "interface_energy_J_per_m2": -0.52, "rough_electron_barriers_at_the_semiconductors_upper_and_lower_faces_from_the_field_in_its_middle_eV": [-0.14, 0.0], "k_mesh": [4, 4, 1], "largest_force_eV_per_angstrom": 0.084, "relaxation_settled": true, "thickest_mixed_layer_angstrom": 2.7, "contact_atoms": 20, "contact_atoms_over_3.6_angstrom_from_the_semiconductors": 4, "structure_from_the_learned_potential": {"lattice_angstrom": [[4.174, 5.904, 0.0], [-4.174, 5.904, 0.0], [0.175, -0.735, 35.427]], "species": ["P", "In", "Na", "P", "P", "Na", "Na", "Na", "In", "P", "P", "In", "P", "In", "P", "In", "In", "In", "P", "P", "In", "In", "P", "P", "In", "In", "P", "P", "In", "In", "P", "P", "In", "In", "P", "P", "In", "In", "P", "P", "In", "In", "P", "P", "In", "In", "P", "P", "Na", "Na", "Na", "P", "P", "Na", "P", "Na", "Na", "Na", "Na", "Na", "Na", "Na", "Na", "Na", "Na", "Na", "Na"], "cartesian_positions_angstrom": [[-2.353, 6.782, -13.294], [-0.24, 3.802, -12.697], [0.579, 10.153, -12.26], [-2.022, 8.597, -12.087], [2.136, 7.926, -11.916], [2.102, 5.318, -11.266], [-0.393, 6.791, -10.924], [0.326, 1.119, -10.715], [2.072, 8.913, -9.458], [0.006, 4.476, -9.461], [0.032, 10.458, -9.425], [2.143, 3.098, -9.238], [2.084, 7.406, -7.362], [0.027, 5.868, -7.312], [-2.068, 7.353, -7.311], [4.159, 5.91, -7.269], [-2.087, 8.855, -5.218], [-2.087, 2.952, -5.218], [0.0, 10.331, -5.218], [0.0, 4.428, -5.218], [-4.174, 5.904, -3.131], [0.0, 5.904, -3.131], [-2.087, 7.38, -3.131], [2.087, 7.38, -3.131], [-2.087, 8.855, -1.044], [-2.087, 2.952, -1.044], [0.0, 10.331, -1.044], [0.0, 4.428, -1.044], [-4.174, 5.904, 1.044], [0.0, 5.904, 1.044], [-2.087, 7.38, 1.044], [2.087, 7.38, 1.044], [-2.087, 8.855, 3.131], [-2.087, 2.952, 3.131], [0.0, 10.331, 3.131], [0.0, 4.428, 3.131], [-4.174, 5.904, 5.218], [0.0, 5.904, 5.218], [-2.087, 7.38, 5.218], [2.087, 7.38, 5.218], [2.079, 8.86, 7.262], [-2.095, 8.849, 7.278], [0.002, 4.442, 7.356], [-0.016, 10.345, 7.357], [0.027, 6.025, 9.378], [-0.048, 0.119, 9.38], [-2.098, 7.466, 9.366], [2.078, 7.516, 9.474], [-2.098, 4.166, 10.349], [-0.48, 8.371, 11.438], [0.467, 2.471, 11.443], [-0.229, 5.209, 12.082], [0.211, 11.11, 12.09], [2.076, 6.664, 12.144], [-2.098, 6.212, 12.785], [-2.075, 3.748, 14.194], [-0.189, 6.643, 14.861], [0.175, 0.731, 14.873], [2.1, 4.013, 14.127], [-0.073, 9.539, 17.408], [-2.028, 6.436, 17.973], [2.011, 6.619, 17.72], [0.167, 3.534, 17.342], [2.218, 2.812, 20.558], [-0.468, 0.419, 20.908], [0.472, 6.301, 21.325], [-1.822, 3.882, 20.266]]}, "structure_relaxed_in_r2scan": {"lattice_angstrom": [[4.174, 5.904, 0.0], [-4.174, 5.904, 0.0], [0.151, -0.722, 35.548]], "species": ["P", "In", "Na", "P", "P", "Na", "Na", "Na", "In", "P", "P", "In", "P", "In", "P", "In", "In", "In", "P", "P", "In", "In", "P", "P", "In", "In", "P", "P", "In", "In", "P", "P", "In", "In", "P", "P", "In", "In", "P", "P", "In", "In", "P", "P", "In", "In", "P", "P", "Na", "Na", "Na", "P", "P", "Na", "P", "Na", "Na", "Na", "Na", "Na", "Na", "Na", "Na", "Na", "Na", "Na", "Na"], "cartesian_positions_angstrom": [[-2.488, 6.911, -13.423], [-0.182, 3.322, -13.09], [0.643, 10.197, -12.353], [-1.942, 8.616, -12.095], [2.082, 7.906, -11.864], [2.027, 5.282, -11.325], [-0.449, 6.685, -10.98], [0.305, 1.153, -10.722], [2.072, 8.937, -9.464], [0.012, 4.491, -9.408], [0.031, 10.492, -9.452], [2.152, 3.126, -9.222], [2.078, 7.425, -7.347], [0.034, 5.876, -7.301], [-2.069, 7.358, -7.306], [4.148, 5.915, -7.287], [-2.087, 8.855, -5.218], [-2.087, 2.952, -5.218], [0.0, 10.331, -5.218], [0.0, 4.428, -5.218], [-4.174, 5.904, -3.131], [0.0, 5.904, -3.131], [-2.087, 7.38, -3.131], [2.087, 7.38, -3.131], [-2.087, 8.855, -1.044], [-2.087, 2.952, -1.044], [0.0, 10.331, -1.044], [0.0, 4.428, -1.044], [-4.174, 5.904, 1.044], [0.0, 5.904, 1.044], [-2.087, 7.38, 1.044], [2.087, 7.38, 1.044], [-2.087, 8.855, 3.131], [-2.087, 2.952, 3.131], [0.0, 10.331, 3.131], [0.0, 4.428, 3.131], [-4.174, 5.904, 5.218], [0.0, 5.904, 5.218], [-2.087, 7.38, 5.218], [2.087, 7.38, 5.218], [2.078, 8.844, 7.279], [-2.093, 8.861, 7.288], [-0.008, 4.45, 7.349], [-0.007, 10.358, 7.348], [0.005, 6.029, 9.397], [-0.036, 0.13, 9.396], [-2.1, 7.507, 9.381], [2.071, 7.499, 9.48], [-2.111, 4.135, 10.311], [-0.503, 8.355, 11.504], [0.468, 2.46, 11.496], [-0.26, 5.19, 12.042], [0.198, 11.096, 12.025], [2.06, 6.648, 12.237], [-2.123, 6.168, 12.774], [-2.112, 3.783, 14.423], [-0.252, 6.65, 14.921], [0.233, 0.73, 15.004], [2.155, 4.003, 14.335], [-0.095, 9.585, 17.416], [-1.959, 6.432, 17.82], [1.943, 6.706, 17.556], [0.248, 3.552, 17.325], [2.279, 2.751, 20.437], [-0.404, 0.226, 20.392], [0.45, 6.354, 21.408], [-1.739, 3.906, 20.169]]}}], "notes_on_the_results": {"notes": ["in cells 1 and 2 the two interfaces together are rich in the semiconductor's anions, as the search could choose among a face's endings and add atoms; a real contact with fewer to draw on could have another barrier", "at electron barriers under 0.09 eV the Fermi level is inside r²SCAN's own conduction band, whose electrons may hold the barrier up", "in all of its cells the two crystals have mixed, so the interface isn't abrupt: the barrier there is that of the mixed layer found, and not of the contact's own crystal and face, and the interface energy includes the heat of that reaction, as far as this thin cell and short search let it go", "the search could add or remove atoms at the chemical potentials given, as if from a reservoir, and the interface energy includes what that gained; had the two crystals been their only source, with pure elements left over, the same cells would give −0.36 J/m², or less if those elements reacted in turn", "in cell 1 the thin contact has sheared, changed its structure or lost its order, as most atoms in its middle have left its crystal's sites, and the interface energy includes what that gained"]}, "run_times": ["structure search with the learned potential PET-MAD, 2 runs (67 to 103 atoms): 415 to 436 s each on 16 vCPUs (AMD EPYC).", "r²SCAN relaxation in our DFT code, 2 runs (67 to 103 atoms): 68 to 117 s each on 16 vCPUs (AMD EPYC, Intel Xeon).", "r²SCAN single point in our DFT code (103 atoms): 270 s on 16 vCPUs (AMD EPYC).", "r²SCAN single point in our DFT code (67 atoms): 39 s on 16 vCPUs (AMD EPYC)."]}